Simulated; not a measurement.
{"formula": "Zr3Pd4Bi2Sb2", "space_group": "I-42m", "property": "relaxed structure and formation energy", "method": {"name": "r²SCAN", "program": "dft", "known_error": "On compounds other than oxides and halides in our tests, it missed measured formation enthalpies by 0.06 eV per atom and volumes by 1.6% on average. Its competing phases and elements may have used one too. Put on one zero, their energies agreed within 0.13 meV per atom in nine of ten, but about one magnetic run in fifty ended in another state."}, "notes": ["A learned potential took the relaxation's first steps, and DFT finished it. No distortion of lower symmetry was looked for, except any that an order of spins or orbitals brings, so the crystal may be unstable against one.", "The values with spin–orbit coupling rest on a further run, with no atom moved. All the others leave it out. In our tests on four compounds of Pb, formation energies lay 0.12 eV per atom below measured enthalpies on average without the coupling, and 0.03 below with it.", "The hull is built from a list of measured and predicted phases of these elements, in the same method. Most of those were relaxed by a learned potential and then loosely by DFT, which in a few left the potential's cell as it was.", "In our tests the cohesive energies of 22 transition metals missed by 0.4 eV per atom on average, and a compound carries its elements' errors in proportion.", "Without spin–orbit coupling, which lowers free atoms of Tl, Pb, Bi and Po, the cohesive energy is too high.", "A label such as Zr1 counts that element's sites, in the structure's order.", "Our list of phases has no other structure of this formula, so none was compared.", "Without spin–orbit coupling, the gap in r²SCAN of a compound of Pb, Bi or Po can be far wider than the real one, as it is in PbTe and Bi₂Te₃."], "caution": "Some of these results are doubtful; see the notes after them.", "values": {"formation_energy_eV_per_atom": -0.723, "energy_above_hull_meV_per_atom": 0, "cohesive_energy_eV_per_atom": 4.64, "band_gap_eV": 0.5, "gap_is_direct": false, "least_direct_gap_eV": 1.12, "density_g_per_cm3": 8.69, "volume_Å3_per_atom": 23.63, "magnetic_order": "none", "formation_energy_with_spin_orbit_eV_per_atom": -0.7, "band_gap_with_spin_orbit_eV": 0.49, "least_direct_gap_with_spin_orbit_eV": 1.08, "dimensions_of_bonding": 3, "is_polar": false, "nearest_neighbours_Å": {"Pd–Sb": 2.7, "Zr–Pd": 2.71, "Pd–Bi": 2.83}, "neighbours": {"Zr1": "4 Pd at 2.74 Å, 4 Bi at 3.19 Å and 2 Sb at 3.32 Å", "Zr2": "4 Pd at 2.71 Å, 2 Bi at 3.18 Å and 4 Sb at 3.20 Å", "Pd": "2 Sb at 2.70 and 2.73 Å, 3 Zr (2 at 2.71 and 1 at 2.74 Å) and 2 Bi at 2.83 Å", "Bi": "4 Pd at 2.83 Å and 4 Zr (2 at 3.18 and 2 at 3.19 Å)", "Sb": "4 Pd (2 at 2.70 and 2 at 2.73 Å) and 5 Zr (4 at 3.20 and 1 at 3.32 Å)"}, "lowest_mixture_of_other_formulas": [{"formula": "Zr3Pd4Sb4", "space_group": "I-42m", "share_of_atoms": 0.5, "formation_energy_eV_per_atom": -0.832, "structure_is_from": "OQMD"}, {"formula": "Zr3Pd4Bi4", "space_group": "I-42m", "share_of_atoms": 0.5, "formation_energy_eV_per_atom": -0.601, "structure_is_from": "OQMD"}], "energy_above_that_mixture_meV_per_atom": -6}, "structure": {"cell": {"a": 6.389, "c": 12.739}, "sites": [["Zr", "2a", 0, 0, 0], ["Zr", "4d", 0, 0.5, 0.25], ["Pd", "8i", 0.2383, 0.2383, 0.1331], ["Bi", "4c", 0, 0.5, 0], ["Sb", "4e", 0, 0, 0.2604]], "relaxed_in": "r²SCAN", "before_relaxation": {"source": "a calculated one from the Open Quantum Materials Database", "space_group": "I-42m", "cell": {"a": 6.421, "c": 12.821}, "sites": [["Zr", "2a", 0, 0, 0], ["Zr", "4d", 0, 0.5, 0.25], ["Pd", "8i", 0.2393, 0.2393, 0.1329], ["Bi", "4c", 0, 0.5, 0], ["Sb", "4e", 0, 0, 0.2601]]}}, "notes_on_the_results": {"notes": ["With a gap as narrow as this crystal's, r²SCAN can put the wrong valley lowest, as it does in Ge.", "The formation energy is relative to ω-Zr (lower in r²SCAN than its usual form), fcc Pd (ferromagnetic in r²SCAN, unlike the real metal; the moments lower it by about 10 meV per atom), rhombohedral Bi and rhombohedral Sb.", "No moments survive from a start with parallel spins.", "The band gap is indirect, from the zone-boundary point k = (0.5, 0.5, 0) to the zone-boundary point k = (0, 0, 1). The least direct gap lies at Γ. Here k is in the reciprocal axes of the conventional cell."]}, "run_times": {"relaxation_and_ground_state": ["The learned potential PET-MAD, first guess at the structure, which DFT may not use (11 atoms): 14 s on 4 vCPUs (AMD EPYC).", "r²SCAN single point, 4 runs (11 atoms): from 11 s (75 k-points) to 24 s (147 k-points) on 4 vCPUs (AMD EPYC), summing to 68 s.", "r²SCAN relaxation (11 atoms, 75 k-points, 5 steps): 22 s on 4 vCPUs (AMD EPYC).", "r²SCAN single point with band energies, 3 runs (11 atoms, 5×5×5 k-mesh): from 15 s (bands at 11 k-points) to 45 s (bands at 63 k-points) on 4 vCPUs (AMD EPYC), summing to 78 s.", "r²SCAN+SOC single point with band energies (11 atoms, 75 k-points, bands at 9 k-points): 32 s on 16 vCPUs (AMD EPYC).", "Together these used 21 vCPU-minutes."]}}